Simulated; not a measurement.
{"formula": "C10H11CdNO8", "space_group": "P-1", "property": "band gap under pressure", "method": {"name": "r²SCAN+rVV10, from cells of slightly less and more volume with the shape and atoms relaxed, at 0 K", "program": "dft", "known_error": "In our tests of r²SCAN on nine mostly stiff crystals without moments, the gap's dE/d ln V was on average 1.0 eV from the measured one and its dE/dP 7 meV per GPa, though a soft crystal's error per GPa can be many times that."}, "notes": ["Its molecules, chains or layers are only weakly bound to one another, so the modulus, and any slope per GPa, is rough.", "The remaining notes are on the crystal's structure and ground state.", "The gap in r²SCAN+rVV10 is typically 20 to 30% too narrow, by our tests."], "values": {"gap_slope_with_pressure_meV_per_GPa": -169, "gap_slope_with_log_volume_eV": 3.99, "least_direct_gap_slope_with_log_volume_eV": 3.92, "hydrostatic_bulk_modulus_GPa": 23.6}, "structure": {"cell": {"a": 7.086, "b": 8.455, "c": 10.92, "alpha": 102.13, "beta": 96.01, "gamma": 114.18}, "sites": [["N", "2i", 0.1026, 0.425, 0.1721], ["H", "2i", 0.0338, 0.6665, 0.8922], ["H", "2i", -0.003, 0.6194, 0.1428], ["H", "2i", 0.0334, 0.0713, 0.8566], ["H", "2i", 0.0758, 0.2779, 0.619], ["H", "2i", 0.1891, 0.8612, 0.7831], ["H", "2i", 0.2319, 0.7063, 0.2581], ["H", "2i", 0.2458, 0.1592, 0.8076], ["H", "2i", 0.2556, 0.973, 0.1048], ["H", "2i", 0.3182, 0.1276, 0.2367], ["H", "2i", 0.3684, 0.6359, 0.3979], ["H", "2i", 0.371, 0.1025, 0.4513], ["Cd", "2i", 0.36, 0.3279, 0.0819], ["C", "2i", 0.0666, 0.7702, 0.6989], ["C", "2i", 0.0726, 0.8118, 0.5821], ["C", "2i", 0.0784, 0.3081, 0.5276], ["C", "2i", 0.092, 0.3907, 0.2932], ["C", "2i", 0.1446, 0.6082, 0.1653], ["C", "2i", 0.2346, 0.47, 0.5197], ["C", "2i", 0.2444, 0.9827, 0.5756], ["C", "2i", 0.2426, 0.5111, 0.403], ["C", "2i", 0.2805, 0.6701, 0.07], ["C", "2i", 0.3931, 0.6006, 0.6381], ["O", "2i", 0.1721, 0.1769, 0.8765], ["O", "2i", 0.2241, 0.0729, 0.1481], ["O", "2i", 0.2665, 0.9833, 0.457], ["O", "2i", 0.2863, 0.8013, 0.032], ["O", "2i", 0.3549, 0.1105, 0.6696], ["O", "2i", 0.383, 0.584, 0.032], ["O", "2i", 0.3904, 0.5483, 0.738], ["O", "2i", 0.481, 0.2446, 0.3679]], "relaxed_in": "r²SCAN+rVV10", "starting_structure": "a measured one from the Crystallography Open Database"}, "ground_state": {"method": "r²SCAN+rVV10", "program": "dft", "energy_above_hull_meV_per_atom": 134, "band_gap_eV": 2.96, "magnetic_order": "none"}, "notes_on_the_results": {"notes": ["With 2% less and more volume (steps of 0.02 in ln V), and the shape and atoms relaxed, the pressure changes by +0.47 and −0.47 GPa, which is a bulk modulus of 23.6 GPa. Each 1% of volume changes a by 1.04%, b by 0.22% and c by −0.03%, and the angles too.", "The r²SCAN+rVV10 gap changes by −81 meV when squeezed and by +78 meV when stretched, so dE/d ln V is 3.99 eV and dE/dP is −169.0 meV per GPa.", "The least direct gap changes by −80 meV when squeezed and by +77 meV when stretched, so its dE/d ln V is 3.92 eV and its dE/dP is −165.9 meV per GPa."]}, "run_times": {"this_property": ["r²SCAN+rVV10 relaxation in a fixed cell, 11 runs (62 atoms, 80 k-points): from 30 s (1 step) to 1.9 min (9 steps) on 16 vCPUs (AMD EPYC), summing to 16 min.", "r²SCAN+rVV10 single point with band energies, 3 runs (62 atoms): from 18 s (24 k-points, bands at 47 k-points) to 21 s (18 k-points, bands at 39 k-points) on 16 vCPUs (AMD EPYC), summing to 58 s.", "Together these used 4.5 vCPU-hours."]}}